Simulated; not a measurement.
{"material": "Hg₀.₃₁₂₅Cd₀.₁₂₅Mg₀.₅₆₂₅S₀.₄₃₇₅Se₀.₅₆₂₅/GaAs₀.₃₇₅Sb₀.₆₂₅ on InP(110)", "family": "junctions between semiconductors of different families", "design": {"substrate": "InP", "face": "110", "first": "Hg0.3125Cd0.125Mg0.5625S0.4375Se0.5625", "second": "GaAs0.375Sb0.625"}, "junction": "Hg₀.₃₁₂₅Cd₀.₁₂₅Mg₀.₅₆₂₅S₀.₄₃₇₅Se₀.₅₆₂₅/GaAs₀.₃₇₅Sb₀.₆₂₅ on InP(110)", "substrate": "InP", "face": "110", "method": "VASP. Each layer is strained to the substrate's lattice and relaxed in r²SCAN+rVV10. Its band edges are HSE06's, plus the shift that spin–orbit coupling gives the valence edge in r²SCAN. A superlattice of the two, relaxed in r²SCAN, lines them up. An alloy's conduction edge is the centre of its lowest unfolded valley. Its valence edge comes from the centre of its cell's three top levels, split again by the standard three-band formula, with its parents' calculated splitting under this strain and the cell's own strength of spin–orbit coupling.", "check_against_measurements": {"summary": "Against 14 measured junctions between families, the barrier for holes missed by 0.38 eV on average and by up to 0.75. Ten have germanium or its tin alloy as one side, six of them from one laboratory, and all ten steps came out too large in size. Only two join a III–V to a II–VI, and both came out about 0.2 eV too small. The other two, with silicon and copper chloride, came out 0.6 eV too small, and silicon-rich layers were left out of these rules after that was seen. Ten were measured on (001), where the offset depends on the interface's make-up, and all were calculated on (110). Barriers for electrons missed by 0.34 on average, their changes were no better than predicting none, and the gaps weren't scored.", "properties": {"barrier for holes": {"bar": "missed, with values 0.38 eV off on average against a bar of 0.34, though its error in a change is 0.17 where predicting no change has 0.49", "least_change_taken_as_resolved": "0.65 eV"}}, "failed": {"barrier for electrons": "an error in a change of 0.34 eV, against a bar of 0.17 and 0.33 for predicting no change"}}, "limits": "The atoms are at rest and the interfaces abrupt. Each layer is taken as coherent and uniform, whether or not it could be grown so. This method's gaps are mostly too small, by up to about 0.3 eV in cubic III–V compounds, 0.5 in cubic II–VI ones and 0.9 in ZnO, so it can close a narrow gap that is really open. Real interfaces between families mix and dope each other, which is left out. Against the centre of the top levels in cells of 256 atoms, in r²SCAN without spin–orbit coupling, an alloy's valence edge was mostly within 0.04 eV, but up to 0.12 too low in alloys of very unlike anions, whose highest, partly localised level lay up to 0.18 above it. The small cell also mixes the valleys, so the conduction edge can lie 0.3 eV above the cell's lowest level, and is then uncertain by about 0.1.", "definition": "A barrier is the step in energy that a carrier meets in passing from the first layer into the second, as the mean of the superlattice's two interfaces. For electrons it is the second layer's conduction edge less the first's, and for holes the first layer's valence edge less the second's.", "barriers_eV": {"HSE06": {"electrons": 0.397, "holes": -1.625}, "HSE06 with spin–orbit coupling": {"electrons": 0.397, "holes": -1.739}}, "alignment_as_calculated": "of type II, with electrons in the first layer and holes in the second, whose edges lie 0.25 eV apart (within the method's error of touching), though its smaller barrier is near enough to zero for the method's error to change the type", "first_layer": {"material": "Hg0.3125Cd0.125Mg0.5625S0.4375Se0.5625", "cell": "one special quasirandom structure of 32 atoms", "unstrained_a_by_Vegards_law_A": 5.909, "mean_strain_in_plane_percent": -0.41, "strain_along_growth_axis_percent": 0.2, "mean_tensile_stress_in_plane_GPa": -0.3, "mean_bond_lengths_A": {"Cd–S": 2.555, "Cd–Se": 2.637, "Hg–S": 2.573, "Hg–Se": 2.652, "Mg–S": 2.452, "Mg–Se": 2.56}, "band_gap_eV": {"HSE06": 2.049, "HSE06 with spin–orbit coupling": 1.986}, "HSE06_valleys_above_conduction_edge_eV": {"Γ": [0.0], "L": [1.61, 1.51, 1.42, 1.57], "X": [1.98, 2.0, 1.94], "Δ": [2.1, 2.11, 2.03]}, "splitting_of_top_two_valence_bands_from_its_parents_under_this_strain_eV": 0.023, "small_cells_own_highest_level_above_the_valence_edge_eV": 0.067, "structure_before_relaxing": {"cell_A": [[8.323, 0.0, 0.0], [0.0, 11.77, 0.0], [0.0, 0.0, 8.377]], "symbols": ["Hg", "Se", "Mg", "S", "Cd", "Se", "Hg", "S", "Mg", "Se", "Mg", "Se", "Hg", "S", "Mg", "S", "Mg", "Se", "Hg", "Se", "Mg", "S", "Hg", "S", "Mg", "Se", "Mg", "Se", "Mg", "S", "Cd", "Se"], "positions_A": [[0.0, 0.0, 1.047], [0.0, 1.471, 3.141], [2.081, 2.942, 3.141], [2.081, 4.414, 1.047], [0.0, 0.0, 5.236], [0.0, 1.471, 7.33], [2.081, 2.942, 7.33], [2.081, 4.414, 5.236], [0.0, 5.885, 1.047], [0.0, 7.356, 3.141], [2.081, 8.828, 3.141], [2.081, 10.299, 1.047], [0.0, 5.885, 5.236], [0.0, 7.356, 7.33], [2.081, 8.828, 7.33], [2.081, 10.299, 5.236], [4.161, 0.0, 1.047], [4.161, 1.471, 3.141], [6.242, 2.942, 3.141], [6.242, 4.414, 1.047], [4.161, 0.0, 5.236], [4.161, 1.471, 7.33], [6.242, 2.942, 7.33], [6.242, 4.414, 5.236], [4.161, 5.885, 1.047], [4.161, 7.356, 3.141], [6.242, 8.828, 3.141], [6.242, 10.299, 1.047], [4.161, 5.885, 5.236], [4.161, 7.356, 7.33], [6.242, 8.828, 7.33], [6.242, 10.299, 5.236]]}, "structure_after_relaxing": {"cell_A": [[8.323, 0.0, 0.0], [0.0, 11.77, 0.0], [0.0, 0.0, 8.373]], "symbols": ["Hg", "Se", "Mg", "S", "Cd", "Se", "Hg", "S", "Mg", "Se", "Mg", "Se", "Hg", "S", "Mg", "S", "Mg", "Se", "Hg", "Se", "Mg", "S", "Hg", "S", "Mg", "Se", "Mg", "Se", "Mg", "S", "Cd", "Se"], "positions_A": [[0.049, -0.084, 1.111], [0.087, 1.571, 3.187], [2.122, 3.119, 3.15], [2.083, 4.498, 1.105], [0.077, -0.109, 5.216], [0.015, 1.463, 7.32], [2.129, 3.037, 7.357], [2.173, 4.447, 5.205], [0.079, 5.909, 0.973], [0.03, 7.414, 3.062], [2.135, 8.858, 3.21], [2.221, 10.184, 1.015], [0.036, 5.89, 5.246], [0.077, 7.359, 7.372], [2.086, 8.766, 7.245], [2.167, 10.205, 5.255], [4.158, 0.09, 0.986], [4.051, 1.444, 3.157], [6.192, 3.019, 3.168], [6.217, 4.57, 1.001], [4.088, -0.02, 5.28], [4.121, 1.383, 7.294], [6.155, 2.94, 7.274], [6.191, 4.517, 5.259], [4.056, 5.935, 0.977], [4.139, 7.285, 3.161], [6.198, 8.777, 3.152], [6.146, 10.257, 1.079], [4.16, 5.863, 5.294], [4.054, 7.272, 7.298], [6.205, 8.666, 7.34], [6.175, 10.255, 5.223]]}}, "second_layer": {"material": "GaAs0.375Sb0.625", "cell": "one special quasirandom structure of 32 atoms", "unstrained_a_by_Vegards_law_A": 5.937, "mean_strain_in_plane_percent": -0.88, "strain_along_growth_axis_percent": 0.61, "mean_tensile_stress_in_plane_GPa": -1.2, "mean_bond_lengths_A": {"Ga–As": 2.477, "Ga–Sb": 2.615}, "band_gap_eV": {"HSE06": 0.821, "HSE06 with spin–orbit coupling": 0.645}, "HSE06_valleys_above_conduction_edge_eV": {"Γ": [0.0], "L": [0.37, 0.38, 0.22, 0.22], "Δ": [0.67, 0.67, 0.53], "X": [0.78, 0.78, 0.58]}, "splitting_of_top_two_valence_bands_from_its_parents_under_this_strain_eV": 0.069, "small_cells_own_highest_level_above_the_valence_edge_eV": 0.025, "structure_before_relaxing": {"cell_A": [[8.323, 0.0, 0.0], [0.0, 11.77, 0.0], [0.0, 0.0, 8.441]], "symbols": ["Ga", "As", "Ga", "As", "Ga", "Sb", "Ga", "As", "Ga", "Sb", "Ga", "Sb", "Ga", "Sb", "Ga", "As", "Ga", "As", "Ga", "Sb", "Ga", "Sb", "Ga", "As", "Ga", "Sb", "Ga", "Sb", "Ga", "Sb", "Ga", "Sb"], "positions_A": [[0.0, 0.0, 1.055], [0.0, 1.471, 3.165], [2.081, 2.942, 3.165], [2.081, 4.414, 1.055], [0.0, 0.0, 5.275], [0.0, 1.471, 7.386], [2.081, 2.942, 7.386], [2.081, 4.414, 5.275], [0.0, 5.885, 1.055], [0.0, 7.356, 3.165], [2.081, 8.828, 3.165], [2.081, 10.299, 1.055], [0.0, 5.885, 5.275], [0.0, 7.356, 7.386], [2.081, 8.828, 7.386], [2.081, 10.299, 5.275], [4.161, 0.0, 1.055], [4.161, 1.471, 3.165], [6.242, 2.942, 3.165], [6.242, 4.414, 1.055], [4.161, 0.0, 5.275], [4.161, 1.471, 7.386], [6.242, 2.942, 7.386], [6.242, 4.414, 5.275], [4.161, 5.885, 1.055], [4.161, 7.356, 3.165], [6.242, 8.828, 3.165], [6.242, 10.299, 1.055], [4.161, 5.885, 5.275], [4.161, 7.356, 7.386], [6.242, 8.828, 7.386], [6.242, 10.299, 5.275]]}, "structure_after_relaxing": {"cell_A": [[8.323, 0.0, 0.0], [0.0, 11.77, 0.0], [0.0, 0.0, 8.447]], "symbols": ["Ga", "As", "Ga", "As", "Ga", "Sb", "Ga", "As", "Ga", "Sb", "Ga", "Sb", "Ga", "Sb", "Ga", "As", "Ga", "As", "Ga", "Sb", "Ga", "Sb", "Ga", "As", "Ga", "Sb", "Ga", "Sb", "Ga", "Sb", "Ga", "Sb"], "positions_A": [[0.005, 0.14, 1.169], [0.028, 1.524, 3.209], [2.081, 2.945, 3.184], [2.081, 4.347, 1.087], [0.102, 0.036, 5.184], [0.031, 1.506, 7.368], [2.081, 3.091, 7.392], [2.081, 4.352, 5.259], [0.117, 5.809, 1.066], [0.038, 7.294, 3.198], [2.081, 8.894, 3.276], [2.081, 10.343, 1.083], [0.004, 5.71, 5.263], [0.036, 7.303, 7.356], [2.081, 8.942, 7.269], [2.081, 10.356, 5.237], [4.157, 0.14, 1.169], [4.133, 1.524, 3.209], [6.242, 2.86, 3.263], [6.242, 4.362, 1.072], [4.059, 0.036, 5.184], [4.131, 1.506, 7.368], [6.242, 2.999, 7.272], [6.242, 4.352, 5.239], [4.044, 5.809, 1.066], [4.123, 7.294, 3.198], [6.242, 8.776, 3.166], [6.242, 10.347, 1.093], [4.157, 5.71, 5.263], [4.126, 7.303, 7.356], [6.242, 8.834, 7.392], [6.242, 10.337, 5.244]]}}, "superlattice_before_relaxing": {"cell_A": [[8.323, 0.0, 0.0], [0.0, 11.77, 0.0], [0.0, 0.0, 33.641]], "symbols": ["Hg", "Se", "Mg", "S", "Cd", "Se", "Hg", "S", "Mg", "Se", "Mg", "Se", "Hg", "S", "Mg", "S", "Mg", "Se", "Hg", "Se", "Mg", "S", "Hg", "S", "Mg", "Se", "Mg", "Se", "Mg", "S", "Cd", "Se", "Hg", "Se", "Mg", "S", "Cd", "Se", "Hg", "S", "Mg", "Se", "Mg", "Se", "Hg", "S", "Mg", "S", "Mg", "Se", "Hg", "Se", "Mg", "S", "Hg", "S", "Mg", "Se", "Mg", "Se", "Mg", "S", "Cd", "Se", "Ga", "As", "Ga", "As", "Ga", "Sb", "Ga", "As", "Ga", "Sb", "Ga", "Sb", "Ga", "Sb", "Ga", "As", "Ga", "As", "Ga", "Sb", "Ga", "Sb", "Ga", "As", "Ga", "Sb", "Ga", "Sb", "Ga", "Sb", "Ga", "Sb", "Ga", "As", "Ga", "As", "Ga", "Sb", "Ga", "As", "Ga", "Sb", "Ga", "Sb", "Ga", "Sb", "Ga", "As", "Ga", "As", "Ga", "Sb", "Ga", "Sb", "Ga", "As", "Ga", "Sb", "Ga", "Sb", "Ga", "Sb", "Ga", "Sb"], "positions_A": [[0.049, 11.686, 1.111], [0.087, 1.571, 3.187], [2.122, 3.119, 3.15], [2.083, 4.498, 1.105], [0.077, 11.661, 5.216], [0.015, 1.463, 7.32], [2.129, 3.037, 7.357], [2.173, 4.447, 5.205], [0.079, 5.909, 0.973], [0.03, 7.414, 3.062], [2.135, 8.858, 3.21], [2.221, 10.184, 1.015], [0.036, 5.89, 5.246], [0.077, 7.359, 7.372], [2.086, 8.766, 7.245], [2.167, 10.205, 5.255], [4.158, 0.09, 0.986], [4.051, 1.444, 3.157], [6.192, 3.019, 3.168], [6.217, 4.57, 1.001], [4.088, 11.75, 5.28], [4.121, 1.383, 7.294], [6.155, 2.94, 7.274], [6.191, 4.517, 5.259], [4.056, 5.935, 0.977], [4.139, 7.285, 3.161], [6.198, 8.777, 3.152], [6.146, 10.257, 1.079], [4.16, 5.863, 5.294], [4.054, 7.272, 7.298], [6.205, 8.666, 7.34], [6.175, 10.255, 5.223], [0.049, 11.686, 9.484], [0.087, 1.571, 11.56], [2.122, 3.119, 11.523], [2.083, 4.498, 9.478], [0.077, 11.661, 13.589], [0.015, 1.463, 15.693], [2.129, 3.037, 15.73], [2.173, 4.447, 13.579], [0.079, 5.909, 9.347], [0.03, 7.414, 11.435], [2.135, 8.858, 11.584], [2.221, 10.184, 9.388], [0.036, 5.89, 13.619], [0.077, 7.359, 15.746], [2.086, 8.766, 15.619], [2.167, 10.205, 13.628], [4.158, 0.09, 9.359], [4.051, 1.444, 11.531], [6.192, 3.019, 11.541], [6.217, 4.57, 9.375], [4.088, 11.75, 13.653], [4.121, 1.383, 15.667], [6.155, 2.94, 15.648], [6.191, 4.517, 13.633], [4.056, 5.935, 9.351], [4.139, 7.285, 11.535], [6.198, 8.777, 11.525], [6.146, 10.257, 9.452], [4.16, 5.863, 13.667], [4.054, 7.272, 15.671], [6.205, 8.666, 15.714], [6.175, 10.255, 13.596], [0.005, 0.14, 17.916], [0.028, 1.524, 19.956], [2.081, 2.945, 19.931], [2.081, 4.347, 17.834], [0.102, 0.036, 21.931], [0.031, 1.506, 24.114], [2.081, 3.091, 24.139], [2.081, 4.352, 22.005], [0.117, 5.809, 17.813], [0.038, 7.294, 19.944], [2.081, 8.894, 20.023], [2.081, 10.343, 17.83], [0.004, 5.71, 22.01], [0.036, 7.303, 24.103], [2.081, 8.942, 24.015], [2.081, 10.356, 21.984], [4.157, 0.14, 17.916], [4.133, 1.524, 19.956], [6.242, 2.86, 20.009], [6.242, 4.362, 17.818], [4.059, 0.036, 21.931], [4.131, 1.506, 24.114], [6.242, 2.999, 24.019], [6.242, 4.352, 21.986], [4.044, 5.809, 17.813], [4.123, 7.294, 19.944], [6.242, 8.776, 19.912], [6.242, 10.347, 17.84], [4.157, 5.71, 22.01], [4.126, 7.303, 24.103], [6.242, 8.834, 24.139], [6.242, 10.337, 21.991], [0.005, 0.14, 26.363], [0.028, 1.524, 28.403], [2.081, 2.945, 28.378], [2.081, 4.347, 26.281], [0.102, 0.036, 30.378], [0.031, 1.506, 32.562], [2.081, 3.091, 32.586], [2.081, 4.352, 30.453], [0.117, 5.809, 26.26], [0.038, 7.294, 28.391], [2.081, 8.894, 28.47], [2.081, 10.343, 26.277], [0.004, 5.71, 30.457], [0.036, 7.303, 32.55], [2.081, 8.942, 32.463], [2.081, 10.356, 30.431], [4.157, 0.14, 26.363], [4.133, 1.524, 28.403], [6.242, 2.86, 28.456], [6.242, 4.362, 26.266], [4.059, 0.036, 30.378], [4.131, 1.506, 32.562], [6.242, 2.999, 32.466], [6.242, 4.352, 30.433], [4.044, 5.809, 26.26], [4.123, 7.294, 28.391], [6.242, 8.776, 28.36], [6.242, 10.347, 26.287], [4.157, 5.71, 30.457], [4.126, 7.303, 32.55], [6.242, 8.834, 32.586], [6.242, 10.337, 30.438]]}, "superlattice_after_relaxing": {"cell_A": [[8.323, 0.0, 0.0], [0.0, 11.77, 0.0], [0.0, 0.0, 33.641]], "symbols": ["Hg", "Se", "Mg", "S", "Cd", "Se", "Hg", "S", "Mg", "Se", "Mg", "Se", "Hg", "S", "Mg", "S", "Mg", "Se", "Hg", "Se", "Mg", "S", "Hg", "S", "Mg", "Se", "Mg", "Se", "Mg", "S", "Cd", "Se", "Hg", "Se", "Mg", "S", "Cd", "Se", "Hg", "S", "Mg", "Se", "Mg", "Se", "Hg", "S", "Mg", "S", "Mg", "Se", "Hg", "Se", "Mg", "S", "Hg", "S", "Mg", "Se", "Mg", "Se", "Mg", "S", "Cd", "Se", "Ga", "As", "Ga", "As", "Ga", "Sb", "Ga", "As", "Ga", "Sb", "Ga", "Sb", "Ga", "Sb", "Ga", "As", "Ga", "As", "Ga", "Sb", "Ga", "Sb", "Ga", "As", "Ga", "Sb", "Ga", "Sb", "Ga", "Sb", "Ga", "Sb", "Ga", "As", "Ga", "As", "Ga", "Sb", "Ga", "As", "Ga", "Sb", "Ga", "Sb", "Ga", "Sb", "Ga", "As", "Ga", "As", "Ga", "Sb", "Ga", "Sb", "Ga", "As", "Ga", "Sb", "Ga", "Sb", "Ga", "Sb", "Ga", "Sb"], "positions_A": [[0.026, 11.833, 0.836], [0.091, 1.349, 3.214], [2.096, 2.896, 3.132], [2.089, 4.274, 1.034], [0.071, 11.453, 5.254], [0.009, 1.26, 7.355], [2.123, 2.83, 7.337], [2.176, 4.247, 5.181], [0.104, 5.708, 1.122], [0.039, 7.21, 3.162], [2.114, 8.69, 3.184], [2.117, 10.106, 1.008], [0.023, 5.661, 5.342], [0.084, 7.162, 7.42], [2.101, 8.549, 7.252], [2.164, 9.995, 5.26], [4.162, -0.151, 1.141], [4.035, 1.248, 3.266], [6.207, 2.771, 3.145], [6.234, 4.376, 0.95], [4.073, 11.543, 5.369], [4.125, 1.186, 7.355], [6.157, 2.754, 7.262], [6.166, 4.316, 5.23], [4.058, 5.732, 1.144], [4.136, 7.135, 3.251], [6.225, 8.583, 3.121], [6.231, 10.129, 1.071], [4.146, 5.676, 5.353], [4.065, 7.07, 7.347], [6.213, 8.48, 7.331], [6.162, 10.055, 5.201], [0.048, 11.509, 9.557], [0.08, 1.371, 11.636], [2.113, 2.915, 11.517], [2.096, 4.291, 9.476], [0.069, 11.467, 13.696], [0.028, 1.369, 15.739], [2.149, 3.034, 15.891], [2.188, 4.243, 13.561], [0.098, 5.701, 9.381], [0.043, 7.218, 11.455], [2.138, 8.673, 11.57], [2.212, 9.99, 9.38], [0.025, 5.607, 13.595], [0.074, 7.178, 15.729], [2.094, 8.599, 15.606], [2.166, 10.011, 13.614], [4.149, -0.117, 9.41], [4.031, 1.231, 11.581], [6.167, 2.806, 11.539], [6.229, 4.371, 9.379], [4.076, 11.562, 13.729], [4.104, 1.265, 15.712], [6.13, 2.901, 15.818], [6.167, 4.306, 13.623], [4.066, 5.735, 9.399], [4.144, 7.106, 11.564], [6.214, 8.574, 11.5], [6.148, 10.067, 9.444], [4.156, 5.665, 13.679], [4.089, 7.128, 15.698], [6.232, 8.641, 15.773], [6.163, 10.076, 13.543], [0.033, 0.222, 17.907], [0.031, 1.707, 19.895], [2.084, 3.13, 19.975], [2.094, 4.563, 17.925], [0.101, 0.236, 21.887], [0.03, 1.703, 24.069], [2.085, 3.279, 24.143], [2.082, 4.548, 22.018], [0.112, 5.983, 17.739], [0.041, 7.507, 19.873], [2.078, 9.129, 20.026], [2.078, 10.412, 17.767], [0.002, 5.906, 21.947], [0.035, 7.5, 24.052], [2.083, 9.138, 24.015], [2.08, 10.559, 21.992], [4.118, 0.236, 17.832], [4.131, 1.703, 19.857], [6.239, 3.039, 20.05], [6.238, 4.567, 17.906], [4.063, 0.234, 21.863], [4.132, 1.692, 24.066], [6.239, 3.193, 24.036], [6.241, 4.542, 22.003], [4.057, 6.001, 17.764], [4.118, 7.52, 19.888], [6.242, 8.998, 19.92], [6.235, 10.498, 17.812], [4.159, 5.904, 21.947], [4.128, 7.499, 24.05], [6.241, 9.029, 24.146], [6.244, 10.536, 22.003], [0.005, 0.322, 26.299], [0.029, 1.713, 28.325], [2.083, 3.137, 28.356], [2.082, 4.55, 26.267], [0.099, 0.213, 30.274], [0.017, 1.732, 32.397], [2.141, 3.193, 32.496], [2.091, 4.557, 30.429], [0.118, 6.014, 26.218], [0.044, 7.481, 28.366], [2.08, 9.092, 28.485], [2.079, 10.527, 26.278], [0.003, 5.917, 30.451], [0.032, 7.422, 32.587], [2.089, 8.999, 32.393], [2.092, 10.557, 30.451], [4.157, 0.32, 26.316], [4.133, 1.713, 28.35], [6.241, 3.049, 28.445], [6.242, 4.568, 26.266], [4.067, 0.259, 30.34], [4.143, 1.577, 32.601], [6.178, 3.15, 32.417], [6.235, 4.556, 30.419], [4.045, 6.014, 26.215], [4.122, 7.495, 28.35], [6.247, 8.967, 28.389], [6.244, 10.528, 26.3], [4.161, 5.928, 30.423], [4.13, 7.404, 32.576], [6.235, 8.916, 32.548], [6.236, 10.534, 30.471]]}, "run_times": ["r²SCAN+rVV10 relaxation of a strained layer in VASP, 2 runs (32 atoms): 1,811 to 3,326 s each on 16 vCPUs (AMD EPYC, Intel Xeon).", "r²SCAN and HSE06 levels of a strained layer in VASP, 2 runs (32 atoms): 1,272 to 2,448 s each on 16 vCPUs (AMD EPYC, Intel Xeon).", "r²SCAN levels of a strained layer, without and with spin–orbit coupling, in VASP, 2 runs (32 atoms): 568 to 1,341 s each on 16 vCPUs (AMD EPYC, Intel Xeon).", "r²SCAN relaxation of the superlattice in VASP (128 atoms): 4,939 s on 60 vCPUs (AMD EPYC)."]}